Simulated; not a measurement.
{"formula": "Sc6Sn2CN", "space_group": "P4/mmm", "property": "Bader charges", "method": {"name": "r²SCAN, with Bader's analysis of the density", "program": "our DFT code", "known_error": "In our tests on over 100 crystals, our DFT code's and VASP's mean charges of an element differed by 0.01 e in the median, and by about 0.3 e at most, in perchlorates, where our DFT code's match a calculation with all the electrons."}, "notes": ["A Bader charge is not an oxidation state: in a salt it's usually smaller, and in an alloy it also counts how the atoms share the space.", "Our own script averages the atoms' charges, and gives any maximum of the density on a bond between two like atoms of a non-metal or metalloid to those atoms.", "Electrons between the atoms, as in an electride, count as an atom's unless the density has a maximum there.", "The values leave out spin–orbit coupling."], "structure": {"cell": {"a": 4.483, "c": 8.963}, "sites": [["Sc", "2e", 0, 0.5, 0.5], ["Sc", "2f", 0, 0.5, 0], ["Sc", "2g", 0, 0, 0.2519], ["Sn", "2h", 0.5, 0.5, 0.2508], ["C", "1a", 0, 0, 0], ["N", "1b", 0, 0, 0.5]], "relaxed_in": "r²SCAN", "starting_structure": "a calculated one from the Alexandria database"}, "values": {"mean_charges_e": {"Sc": 1.49, "Sn": -2.24, "C": -2.38, "N": -2.08}, "mean_basin_volumes_Å3": {"Sc": 11.7, "Sn": 38.9, "C": 17.4, "N": 15.0}}, "ground_state": {"method": "r²SCAN", "program": "our DFT code", "energy_above_hull_meV_per_atom": 0, "magnetic_order": "none"}, "run_times": {"this_property": ["Our DFT code, r²SCAN single point with Bader charges (10 atoms, 486 k-points): 22 s on 4 vCPUs (AMD EPYC)."]}}